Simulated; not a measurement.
{"material": "amorphous SiO₂/largely crystalline HfO₂ with an oxide layer of 50% Ba and 50% Mg", "family": "dipole layers between amorphous silica and largely crystalline hafnia", "design": {"dopant": "Ba", "codopant": "Mg", "share": 50}, "added_cations_1e14_per_cm2": {"Ba": 3.63, "Mg": 3.63}, "method": "Learned potentials made this structure. NEP89 quenched the two films, and PET-MAD relaxed them, and then, with every mass set to 25 u, melted the middle of the stack at 5000 K, held it at 3200 K for 4.5 ps, cooled it to 1400 K in 9 ps and then to 100 K, and relaxed it. r²SCAN at 500 eV (PAW, Γ point, dipole correction) then relaxed it for up to 12 steps, towards 0.12 eV/Å. Atoms tagged 0 stayed where the potentials put them, and those tagged 2 moved as one body. The undoped stacks' and crystalline oxides' values were calculated beforehand in the DFT code, with the same PAW files. A threshold shift is the vacuum step of a blank, which is the same stack with a layer of HfO₂, less this stack's.", "check_against_measurements": "This method missed its check: for six elements, differences between mean shifts were 0.32 V off, where 0.25 was allowed and predicting no change gives 0.44. That supports a large change's direction, and not its size. The other quantities are unchecked. No measured shift was compared for Ba.", "limits": "There is no silicon channel, gate metal or fixed charge, and the layer was put at the interface by hand. The potentials have no explicit long-range electrostatics. PET-MAD's energies favour large dipoles more than r²SCAN's do, so it probably exaggerates differences between layers. The slab's free faces can set its gap. The melt's height is fixed by an assumed volume for each oxide, which the added thickness mostly repeats.", "note": "This is one small glass. Its step scatters from glass to glass by 0.6 to 1.2 V, depending on the layer, so only the mean of many is a prediction. A state's shares are as the DFT code divides it among the atoms, and another division would give other shares.", "zero_of_the_shifts": "The blank only adds HfO₂ to HfO₂, which should shift nothing, yet its vacuum step lies 0.26 ± 0.05 V from that of the stack with no layer, for an unknown cause. So the zero of these shifts is unsure by about that much, and those from the blank were mostly more negative than the measured ones.", "threshold_shift_of_all_cells_V": {"mean": -0.983, "standard_error": 0.074, "cells": 128, "mean_from_the_stack_with_no_layer": -0.718}, "r2SCAN": {"vacuum_step_hafnia_less_silica_eV": -1.009, "slab_gap_eV": 4.191, "highest_filled_state_shares": {"O": 0.95, "Si": 0.0, "Hf": 0.03, "Ba": 0.01, "Mg": 0.01}, "lowest_empty_state_shares": {"O": 0.4, "Si": 0.0, "Hf": 0.6, "Ba": 0.0, "Mg": 0.0}, "threshold_shift_V": -1.376, "largest_force_left_eV_per_angstrom": 0.097, "dopants": {"Ba": {"effective_coordination_number": 4.99, "oxygen_bond_angstrom": 2.707, "share_of_its_oxygens_on_Si": 0.83, "share_of_its_oxygens_on_Hf": 0.44}, "Mg": {"effective_coordination_number": 4.32, "oxygen_bond_angstrom": 2.029, "share_of_its_oxygens_on_Si": 0.5, "share_of_its_oxygens_on_Hf": 0.5}}, "Si_O_Si_bridges": 39, "oxygens_on_one_Si": 17, "O_O_bonds": 0}, "structure_from_the_learned_potentials": {"cell_angstrom": [10.5, 10.5, 29.0], "elements": "O Si Si Si O O O Si O O O Si Si O Si O Si Si Si O Si O O Si O O O Si Si O O O O O Si O O Si O O Si O O O O Si O O Si O O O O Si O Si O O O Si Si O O Si O O O O O O O O Hf O O Hf O O O O Hf O O Hf Hf O Hf O O O Hf O Hf O O O O O Hf O Hf O O O Hf O O Hf O O Hf Hf O O Hf O O O O Hf Hf O O O O Hf O Hf O O Hf O O O Hf O O O Hf O Hf O O Hf O O Ba O O Ba Ba Mg O O O O Mg Ba Mg Mg", "tags": "1110001111100100011011100101100111000101100000110010101100000111001000012121221112122112221111122121211122121111212222112211112222121122222211211111111111111111", "positions_angstrom": [[6.781, 1.688, 16.557], [4.186, 4.084, 11.487], [6.366, 7.422, 9.235], [1.159, 3.825, 6.013], [6.919, 7.622, 6.029], [6.469, 1.469, 6.25], [10.228, 4.33, 10.024], [9.203, 3.625, 11.148], [2.138, 10.009, 15.335], [9.094, 1.413, 15.709], [3.333, 8.152, 10.868], [8.874, 3.632, 6.339], [10.361, 4.846, 8.514], [5.151, 0.918, 13.554], [3.841, 4.795, 5.817], [1.033, 4.197, 7.6], [7.846, 0.888, 6.928], [8.232, 1.061, 10.016], [3.297, 9.598, 10.213], [4.77, 3.497, 5.418], [6.776, 5.401, 11.774], [9.798, 0.641, 10.202], [0.867, 8.807, 13.418], [8.081, 8.376, 6.913], [1.217, 0.791, 8.25], [8.316, 4.882, 11.743], [1.856, 8.238, 7.431], [10.032, 5.609, 14.963], [0.538, 10.459, 9.445], [8.982, 2.022, 6.632], [10.392, 9.069, 8.882], [5.811, 4.1, 11.596], [5.734, 8.744, 9.96], [6.253, 6.209, 13.072], [2.26, 1.358, 7.147], [3.602, 4.779, 7.416], [3.718, 9.927, 8.64], [7.821, 0.471, 16.168], [2.317, 4.683, 5.225], [8.18, 2.642, 10.315], [3.992, 1.108, 12.535], [7.567, 8.204, 8.472], [1.594, 2.268, 5.998], [10.159, 4.002, 5.387], [4.715, 6.122, 5.495], [6.066, 3.047, 6.301], [3.553, 5.424, 12.117], [7.216, 0.243, 10.998], [0.318, 7.854, 7.906], [0.245, 6.421, 8.68], [1.78, 10.165, 10.439], [8.157, 9.908, 6.371], [2.62, 0.333, 12.964], [4.162, 3.597, 8.358], [10.069, 2.9, 12.223], [5.973, 9.746, 11.221], [7.372, 3.883, 5.777], [3.384, 2.216, 7.959], [7.768, 0.681, 8.513], [3.17, 9.232, 7.264], [5.41, 7.195, 6.505], [3.886, 3.962, 9.882], [6.626, 6.374, 10.428], [2.291, 9.409, 13.814], [5.585, 6.609, 8.02], [2.811, 0.039, 6.371], [4.436, 0.143, 11.076], [9.612, 7.793, 6.785], [8.996, 4.578, 7.661], [4.389, 8.449, 6.573], [5.712, 3.369, 7.873], [5.873, 8.917, 12.557], [4.271, 0.038, 23.347], [3.893, 1.566, 17.282], [5.744, 0.039, 21.962], [0.556, 0.042, 19.575], [2.979, 8.795, 23.719], [8.264, 7.037, 21.767], [4.818, 9.386, 16.285], [6.966, 8.693, 20.156], [0.676, 5.214, 18.221], [8.267, 3.538, 21.769], [0.085, 6.025, 16.469], [4.272, 3.538, 23.349], [6.856, 5.291, 22.253], [3.803, 9.145, 18.743], [6.148, 5.406, 18.022], [5.739, 7.039, 21.96], [0.172, 1.788, 23.77], [0.172, 8.79, 23.772], [8.303, 3.264, 16.437], [9.626, 3.684, 17.902], [8.566, 3.457, 19.668], [7.084, 1.872, 20.122], [1.886, 3.726, 17.9], [3.018, 0.039, 21.761], [5.419, 8.787, 23.775], [1.682, 8.816, 20.201], [9.524, 3.538, 23.35], [4.85, 6.855, 18.967], [1.605, 5.293, 22.248], [1.655, 1.746, 20.136], [7.459, 7.172, 18.047], [8.864, 6.681, 14.659], [1.609, 1.79, 22.246], [0.488, 7.042, 21.957], [4.644, 4.052, 18.447], [6.859, 1.788, 22.255], [4.34, 1.904, 19.921], [5.508, 6.81, 16.478], [3.159, 10.316, 17.052], [5.675, 8.436, 17.864], [5.744, 3.539, 21.963], [7.159, 3.496, 18.258], [1.608, 8.791, 22.245], [0.493, 0.04, 21.956], [0.17, 5.29, 23.772], [5.417, 5.29, 23.775], [7.454, 9.837, 15.116], [2.943, 3.335, 19.539], [9.521, 7.039, 23.349], [8.27, 0.032, 21.769], [2.067, 5.285, 20.055], [9.512, 9.03, 19.606], [6.959, 4.739, 16.166], [7.896, 10.483, 19.523], [3.016, 3.541, 21.765], [9.526, 0.036, 23.349], [8.23, 5.291, 23.723], [8.232, 1.791, 23.724], [8.509, 7.177, 19.728], [2.976, 5.295, 23.719], [3.465, 8.27, 13.787], [8.242, 10.164, 17.533], [6.857, 8.789, 22.253], [3.012, 7.048, 21.763], [0.491, 3.541, 21.957], [2.98, 1.792, 23.718], [4.268, 7.041, 23.348], [5.42, 1.788, 23.775], [2.944, 7.295, 19.555], [9.746, 5.541, 19.649], [8.23, 8.788, 23.725], [5.564, 2.079, 18.332], [1.993, 6.835, 17.928], [7.182, 5.323, 20.026], [0.703, 2.272, 14.174], [3.623, 2.643, 12.121], [9.473, 4.076, 15.037], [1.117, 6.754, 11.8], [3.024, 6.24, 15.542], [4.543, 7.334, 12.351], [5.937, 0.027, 18.73], [9.481, 1.389, 19.548], [1.257, 10.341, 17.807], [0.863, 5.606, 14.042], [5.648, 9.742, 14.401], [10.042, 8.785, 15.824], [4.378, 0.003, 20.186], [6.955, 6.284, 14.958]]}, "structure_after_r2SCAN": {"cell_angstrom": [10.5, 10.5, 29.0], "elements": "O Si Si Si O O O Si O O O Si Si O Si O Si Si Si O Si O O Si O O O Si Si O O O O O Si O O Si O O Si O O O O Si O O Si O O O O Si O Si O O O Si Si O O Si O O O O O O O O Hf O O Hf O O O O Hf O O Hf Hf O Hf O O O Hf O Hf O O O O O Hf O Hf O O O Hf O O Hf O O Hf Hf O O Hf O O O O Hf Hf O O O O Hf O Hf O O Hf O O O Hf O O O Hf O Hf O O Hf O O Ba O O Ba Ba Mg O O O O Mg Ba Mg Mg", "tags": "1110001111100100011011100101100111000101100000110010101100000111001000012121221112122112221111122121211122121111212222112211112222121122222211211111111111111111", "positions_angstrom": [[6.989, 1.659, 16.34], [4.261, 4.059, 11.472], [6.379, 7.406, 9.22], [1.159, 3.825, 6.013], [6.919, 7.622, 6.029], [6.469, 1.469, 6.25], [10.273, 4.316, 10.011], [9.254, 3.596, 11.122], [2.301, 9.929, 15.245], [9.31, 1.388, 15.517], [3.368, 8.132, 10.84], [8.874, 3.632, 6.339], [10.361, 4.846, 8.514], [5.279, 0.877, 13.468], [3.841, 4.795, 5.817], [1.033, 4.197, 7.6], [7.846, 0.888, 6.928], [8.258, 1.061, 10.003], [3.316, 9.582, 10.205], [4.77, 3.497, 5.418], [6.847, 5.366, 11.726], [9.815, 0.632, 10.198], [1.027, 8.714, 13.329], [8.081, 8.376, 6.913], [1.217, 0.791, 8.25], [8.383, 4.859, 11.714], [1.856, 8.238, 7.431], [10.271, 5.564, 14.792], [0.554, 10.451, 9.448], [8.982, 2.022, 6.632], [10.392, 9.069, 8.882], [5.886, 4.062, 11.536], [5.736, 8.731, 9.917], [6.343, 6.182, 13.016], [2.26, 1.358, 7.147], [3.602, 4.779, 7.416], [3.718, 9.927, 8.64], [8.037, 0.448, 15.964], [2.317, 4.683, 5.225], [8.212, 2.644, 10.281], [4.088, 1.075, 12.49], [7.567, 8.204, 8.472], [1.594, 2.268, 5.998], [10.159, 4.002, 5.387], [4.715, 6.122, 5.495], [6.066, 3.047, 6.301], [3.662, 5.396, 12.126], [7.246, 0.244, 10.978], [0.318, 7.854, 7.906], [0.245, 6.421, 8.68], [1.801, 10.149, 10.433], [8.157, 9.908, 6.371], [2.732, 0.275, 12.902], [4.162, 3.597, 8.358], [10.135, 2.845, 12.159], [6.02, 9.729, 11.168], [7.372, 3.883, 5.777], [3.384, 2.216, 7.959], [7.768, 0.681, 8.513], [3.17, 9.232, 7.264], [5.41, 7.195, 6.505], [3.899, 3.965, 9.88], [6.67, 6.353, 10.396], [2.436, 9.331, 13.734], [5.585, 6.609, 8.02], [2.811, 0.039, 6.371], [4.489, 0.12, 11.032], [9.612, 7.793, 6.785], [8.996, 4.578, 7.661], [4.389, 8.449, 6.573], [5.712, 3.369, 7.873], [5.98, 8.864, 12.478], [4.539, 0.059, 23.154], [4.124, 1.56, 17.027], [6.011, 0.06, 21.769], [0.79, 0.075, 19.41], [3.246, 8.817, 23.526], [8.531, 7.059, 21.575], [5.023, 9.361, 16.139], [7.201, 8.71, 19.96], [0.913, 5.23, 18.042], [8.534, 3.56, 21.576], [0.318, 6.027, 16.281], [4.539, 3.56, 23.157], [7.123, 5.313, 22.061], [4.053, 9.154, 18.591], [6.384, 5.408, 17.845], [6.006, 7.061, 21.767], [0.44, 1.809, 23.577], [0.439, 8.811, 23.58], [8.511, 3.242, 16.264], [9.837, 3.722, 17.728], [8.775, 3.466, 19.476], [7.317, 1.888, 19.942], [2.11, 3.733, 17.711], [3.285, 0.061, 21.568], [5.687, 8.809, 23.582], [1.925, 8.838, 20.01], [9.791, 3.56, 23.157], [5.08, 6.852, 18.783], [1.872, 5.314, 22.055], [1.898, 1.774, 19.948], [7.705, 7.184, 17.857], [9.121, 6.637, 14.434], [1.876, 1.812, 22.054], [0.755, 7.063, 21.764], [4.866, 4.058, 18.233], [7.126, 1.81, 22.062], [4.563, 1.907, 19.693], [5.752, 6.808, 16.311], [3.38, 10.299, 16.905], [5.916, 8.431, 17.704], [6.011, 3.561, 21.77], [7.372, 3.472, 18.064], [1.875, 8.812, 22.052], [0.76, 0.062, 21.763], [0.437, 5.311, 23.58], [5.684, 5.311, 23.583], [7.65, 9.793, 14.942], [3.184, 3.356, 19.344], [9.789, 7.061, 23.157], [8.537, 0.054, 21.576], [2.311, 5.305, 19.857], [9.747, 9.052, 19.409], [7.197, 4.737, 15.992], [8.13, 10.511, 19.326], [3.283, 3.562, 21.573], [9.794, 0.058, 23.156], [8.497, 5.313, 23.53], [8.5, 1.812, 23.532], [8.76, 7.214, 19.537], [3.243, 5.316, 23.526], [3.629, 8.227, 13.718], [8.463, 10.166, 17.343], [7.124, 8.81, 22.06], [3.279, 7.07, 21.571], [0.758, 3.563, 21.764], [3.247, 1.813, 23.525], [4.536, 7.062, 23.155], [5.687, 1.81, 23.583], [3.176, 7.314, 19.365], [10.008, 5.611, 19.46], [8.497, 8.81, 23.533], [5.772, 2.08, 18.096], [2.231, 6.856, 17.732], [7.434, 5.323, 19.823], [0.897, 2.243, 14.056], [3.708, 2.614, 12.1], [9.684, 4.048, 14.89], [1.187, 6.697, 11.709], [3.29, 6.132, 15.376], [4.648, 7.298, 12.279], [6.174, 0.048, 18.541], [9.706, 1.412, 19.343], [1.495, 10.37, 17.661], [1.112, 5.464, 13.89], [5.815, 9.7, 14.301], [10.254, 8.725, 15.746], [4.645, 0.022, 20.012], [7.201, 6.3, 14.82]]}, "run_times": ["melt and quench of 2 cells with the learned potential PET-MAD, 64 runs (160 atoms): 2,010 to 4,848 s each on 4 vCPUs (AMD EPYC, Intel Xeon).", "r²SCAN relaxation, 128 runs (160 atoms): 110 to 1,041 s each on 16 vCPUs (AMD EPYC, Intel Xeon).", "HSE06 single point, 4 runs (160 atoms): 398 to 559 s each on 16 vCPUs (AMD EPYC)."]}